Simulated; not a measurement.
{"formula": "BeO", "space_group": "P6_3mc", "property": "sound speeds, the Debye temperature, and rough estimates of the thermal conductivity", "method": {"name": "Christoffel's equation for sound, starting from the crystal as relaxed in BLYP", "program": "dft", "run_in": "BLYP", "by_quantity": ["Debye temperature, longitudinal speed of sound, transverse speed of sound: BLYP, from the elastic constants"], "in_general": "The elastic constants, from strained cells in the ground state's own method, give the speeds and the Debye temperature. Cahill's model gives the conductivity of a glass, and Slack's formula a rough one for the crystal, with no scattering calculated and the anharmonicity guessed from Poisson's ratio. In our test on 51 measured crystals, with r²SCAN's elastic constants, Slack's was typically off by a factor of 2.6, either way. The ground state's own program gives the stresses. Our own scripts fit the elastic constants to them, and apply the published formulas."}, "values": {"longitudinal_sound_speed_of_a_polycrystal_in_km/s": 11.91, "shear_sound_speed_of_a_polycrystal_in_km/s": 7.34, "Debye_mean_of_the_sound_speeds_in_km/s": 8.09, "highest_sound_speed_in_any_direction_in_km/s": 12.52, "lowest_sound_speed_in_any_direction_in_km/s": 6.94, "acoustic_impedance_of_a_polycrystal_in_MRayl": 34.7, "Debye_temperature_from_the_elastic_constants_in_K": 1252, "least_lattice_thermal_conductivity_at_300_K_by_Cahill's_model_in_W/(m_K)": 1.93, "lattice_thermal_conductivity_at_300_K_by_Slack's_formula_in_W/(m_K)": 129.7}, "structure": {"cell": {"a": 2.725, "c": 4.429}, "sites": [["Be", "2b", "1/3", "2/3", 0], ["O", "2b", "1/3", "2/3", 0.3778]], "relaxed_in": "BLYP", "starting_structure": "a measured one from the Crystallography Open Database"}, "notes_on_the_results": {"notes": ["Sound, from the elastic constants by the DFT code's BLYP: in a polycrystal 11.91 km/s lengthwise and 7.34 in shear, from a bulk modulus of 204 GPa, a shear modulus of 157 GPa and a density of 2.92 g/cm³. Its acoustic impedance is 34.7 MRayl.", "The three waves' speeds in km/s are 12.10, 7.39 and 6.94 along a; 12.52, 6.94 and 6.94 along c. Over all directions they range from 6.94 to 12.52.", "Debye temperature: 1252 K, from a mean speed of 8.09 km/s, which is over the single crystal's directions and weights the slowest waves most.", "Cahill's model gives 1.93 W/(m K) at 300 K for the conductivity that its lattice would have as a glass, which is roughly the least that it could have.", "Slack's formula gives 130 W/(m K) at 300 K, for 4 atoms in the primitive cell and a Grüneisen parameter of 1.26, which is only guessed from Poisson's ratio, 0.19. No scattering of phonons was calculated."]}, "run_times": {"this_calculation": ["BLYP relaxation in a fixed cell for the elastic constants, 4 runs (4 atoms, 847 k-points): from 2 s (3 steps) to 9 s (4 steps) on 4 vCPUs (Intel Xeon), summing to 21 s."]}}